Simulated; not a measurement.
{"formula": "EuZn", "space_group": "Pm-3m", "property": "relaxed structure and formation energy", "method": {"name": "r²SCAN", "program": "dft", "known_error": "On alloys and other crystals with few anions or none in our tests, it missed measured formation enthalpies by 0.05 eV per atom and volumes by 1.5% on average. Its competing phases and elements may have used one too. Put on one zero, their energies agreed within 0.13 meV per atom in nine of ten, but about one magnetic run in fifty ended in another state."}, "notes": ["A learned potential took the relaxation's first steps, and DFT finished it. No distortion of lower symmetry was looked for, except any that an order of spins or orbitals brings, so the crystal may be unstable against one.", "The hull is built from a list of measured and predicted phases of these elements, in the same method. Most of those were relaxed by a learned potential and then loosely by DFT, which in a few left the potential's cell as it was.", "The states at the Fermi level are averaged over about 0.1 eV.", "r²SCAN puts Eu's filled 4f levels too high, which narrows the gap of a compound of divalent Eu or closes it, and its volume can be 5% too small.", "r²SCAN can choose the wrong magnetic order in a metal."], "caution": "Some of these results are doubtful; see the notes after them.", "structure": {"cell": {"a": 3.719}, "sites": [["Eu", "1a", 0, 0, 0], ["Zn", "1b", 0.5, 0.5, 0.5]], "relaxed_in": "r²SCAN", "before_relaxation": {"source": "a measured one from the Crystallography Open Database", "space_group": "Pm-3m", "cell": {"a": 3.808}, "sites": [["Eu", "1a", 0, 0, 0], ["Zn", "1b", 0.5, 0.5, 0.5]]}}, "values": {"formation_energy_eV_per_atom": -0.293, "energy_above_hull_meV_per_atom": 0, "cohesive_energy_eV_per_atom": 2.12, "band_gap_eV": 0.0, "states_at_fermi_level_per_eV_per_atom": 0.72, "unenhanced_sommerfeld_coefficient_mJ_per_K2_per_mol_of_atoms": 1.69, "density_g_per_cm3": 7.02, "volume_Å3_per_atom": 25.72, "magnetic_order": "antiferromagnetic", "kind_of_order_is_decided_in_this_method": true, "net_moment_μB_per_formula_unit": 0.0, "dimensions_of_bonding": 3, "is_polar": false, "nearest_neighbours_Å": {"Eu–Zn": 3.22}, "neighbours": {"Eu": "8 Zn at 3.22 Å and 6 Eu at 3.72 Å", "Zn": "8 Eu at 3.22 Å [cube]"}, "shortest_distances_of_other_pairs_Å": {"Zn–Zn": 3.72}, "lowest_mixture_of_other_formulas": [{"formula": "Eu5Zn3", "space_group": "P4/mmm", "share_of_atoms": 0.571, "formation_energy_eV_per_atom": -0.21, "structure_is_by_analogy": true}, {"formula": "EuZn2", "space_group": "Imma", "share_of_atoms": 0.429, "formation_energy_eV_per_atom": -0.324, "structure_is_from": "the Materials Project"}], "energy_above_that_mixture_meV_per_atom": -34}, "measured": ["Measured at an unlisted temperature: a = 3.808 Å (Atti della Accademia Nazionale dei Lincei, Classe di Scienze Fisiche, Matematiche e Naturali, Rendiconti, Serie 8 37, 165, 1964; COD 1524569). The relaxed volume is 6.8% smaller.", "Measured: volume 27.61 Å³/atom (diffraction)."], "notes_on_the_results": {"notes": ["Its volume ends 7% smaller than in the measured structure from which it began, which is beyond the usual error.", "The formation energy is relative to distorted bcc Eu (antiferromagnetic in r²SCAN) and hcp Zn.", "Learned potentials relaxed some other structures of this formula and put them higher, and DFT didn't calculate them, so one may still be lower. The nearest are in space groups Cmcm and Pnma, and are estimated to lie about 25 and 25 meV per atom higher.", "The relaxed crystal is itself among the listed phases, one from the Materials Project, and the Materials Project or the COD lists a sample in its space group.", "In its magnetic order, a distortion strains the crystal by up to 0.9%, which is averaged out in the structure that is given."]}, "run_times": {"relaxation_and_ground_state": ["r²SCAN single point, 7 runs (spin-polarised): from 4 s (2 atoms, 256 k-points) to 14 s (4 atoms, 1,024 k-points, light settings) on 4 vCPUs (AMD EPYC), summing to 56 s.", "r²SCAN relaxation, 3 runs (spin-polarised, 4 steps): from 9 s (2 atoms, 2,048 k-points) to 15 s (2 atoms, 4,394 k-points) on 4 vCPUs (AMD EPYC), summing to 35 s.", "r²SCAN relaxation (4 atoms, 1,944 k-points, spin-polarised, 4 steps): 14 s on 16 vCPUs (AMD EPYC).", "r²SCAN single point with band energies (4 atoms, 1,944 k-points, bands at 213 k-points, spin-polarised): 11 s on 16 vCPUs (AMD EPYC).", "Together these used 13 vCPU-minutes."]}}